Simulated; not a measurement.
{"formula": "GeAs4Se7", "space_group": "P-3m1", "property": "band gap", "method": {"name": "HSE06, without phonons or spin–orbit coupling, but for the values that name the coupling", "program": "dft"}, "notes": ["In our tests on 16 gaps under 4 eV, HSE06 with the coupling was 0.2 eV narrower than measured on average, and it can be 1 eV narrower in an ionic crystal."], "structure": {"cell": {"a": 3.799, "c": 21.96}, "sites": [["Ge", "1a", 0, 0, 0], ["As", "2d", "1/3", "2/3", 0.1562], ["As", "2d", "1/3", "2/3", 0.4207], ["Se", "1b", 0, 0, 0.5], ["Se", "2c", 0, 0, 0.2211], ["Se", "2d", "1/3", "2/3", 0.6451], ["Se", "2d", "1/3", "2/3", 0.9245]], "relaxed_in": "r²SCAN+rVV10", "starting_structure": "a calculated one from the Alexandria database"}, "values": {"band_gap_eV": 0.74, "gap_type": "direct", "valence_top_at": "A", "conduction_bottom_at": "A", "least_direct_gap_eV": 0.74, "band_gap_with_spin_orbit_eV": 0.69}, "ground_state": {"method": "r²SCAN+rVV10", "program": "dft", "energy_above_hull_meV_per_atom": 59, "band_gap_eV": 0.53, "magnetic_order": "none"}, "notes_on_the_results": {"notes": ["The gap with spin–orbit coupling is HSE06's, less the 0.05 eV that the coupling takes from the gap in r²SCAN on this structure."], "on_the_method": {"known_error": "In our tests on 27 semiconductors to which it gave under 1 eV, HSE06 missed the measured gap by 0.2 eV on average."}}, "run_times": {"this_property": ["HSE06 single point with band energies (12 atoms, 98 k-points, bands at 5 k-points): 2.2 min on 16 vCPUs (AMD EPYC).", "r²SCAN single point, 2 runs (12 atoms): 7 s (36 k-points) and 9 s (200 k-points) on 4 vCPUs (AMD EPYC).", "r²SCAN single point with band energies (12 atoms, 144 k-points, bands at 60 k-points): 15 s on 16 vCPUs (AMD EPYC).", "r²SCAN single point with band energies (12 atoms, 144 k-points, bands at 15 k-points): 10 s on 4 vCPUs (AMD EPYC).", "r²SCAN+SOC single point with band energies (12 atoms, 98 k-points, with a search for the band edges): 4.7 min on 16 vCPUs (AMD EPYC).", "Together these used 1.9 vCPU-hours.", "Of these, the runs added for a study of the band edges with spin–orbit coupling used 81 vCPU-minutes."]}}